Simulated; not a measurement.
{"formula": "KBiSnI6", "space_group": "P312", "property": "orbital make-up of the electronic states", "method": {"name": "r²SCAN+rVV10, with Löwdin's projections of the states", "program": "our DFT code", "known_error": "In our tests on 61 crystals, our DFT code and VASP agreed within 0.05 eV on a centre and 1 point on a share nine times in ten, but another choice of orbitals often changes a share by 10 to 60% of itself, and typically moves a centre by 0.1 eV, or by 0.3 for an early metal's d and 0.7 for a metal's p."}, "notes": ["Our DFT code projects the states on free atoms' orbitals, made orthogonal by Löwdin's method, and our own script averages over energy, so counts and shares are approximate.", "A shell's centre is the mean energy of the middle 80% of its filled states, over all its element's atoms, and its marks are the means around their 10% and 90% points. Its count includes its share of the bonds, so a formally empty shell has one too.", "Energies are from the valence-band top, and states are counted down to −17 eV. A shell may have gaps between its marks, so its centre is a mean and needn't be a level. Weight in a distant band can pull a mark far out, and the centre too.", "The shares of the highest filled and the lowest empty state are means over any states that are degenerate with them. Those within 0.3 eV can differ, since a flatter band nearby can outweigh that state.", "The rest of the states lies in shells that aren't named, such as most elements' outer s, or in no orbital, as between the atoms. Most metals' empty p shells aren't projected on, so their neighbours' counts and shares take in part of that weight.", "These states are calculated without spin–orbit coupling, which would split Bi 6p, I 5p and Sn 5p.", "The remaining notes are on the crystal's structure and ground state.", "Without spin–orbit coupling, the gap in r²SCAN+rVV10 of a compound of Pb, Bi or Po can be far wider than the real one, as it is in PbTe and Bi₂Te₃.", "With spin–orbit coupling a gap in r²SCAN+rVV10 is usually too narrow, so it needn't be nearer the real one than the gap without."], "values": {"filled_shells": {"K 3p": {"electrons_per_atom": 6.0, "centre_eV": -13.4, "lower_mark_eV": -13.4, "upper_mark_eV": -13.2}, "Bi 6s": {"electrons_per_atom": 2.0, "centre_eV": -10.61, "lower_mark_eV": -13.0, "upper_mark_eV": -4.7}, "Bi 6p": {"electrons_per_atom": 2.3, "centre_eV": null, "lower_mark_eV": null, "upper_mark_eV": -2.7}, "Sn 5s": {"electrons_per_atom": 2.0, "centre_eV": -5.1, "lower_mark_eV": -7.4, "upper_mark_eV": -0.1}, "Sn 5p": {"electrons_per_atom": 1.7, "centre_eV": null, "lower_mark_eV": null, "upper_mark_eV": -2.0}, "I 5p": {"electrons_per_atom": 5.3, "centre_eV": -1.76, "lower_mark_eV": -3.4, "upper_mark_eV": -0.8}}, "shares_within_0.3_eV_of_the_valence_band_top_percent": {"I 5p": 74, "Sn 5s": 24, "the rest": 2}, "shares_within_0.3_eV_of_the_conduction_band_bottom_percent": {"Bi 6p": 52, "I 5p": 27, "Sn 5p": 10, "the rest": 11}, "shares_of_the_highest_filled_state_percent": {"I 5p": 73, "Sn 5s": 26, "the rest": 2}, "shares_of_the_lowest_empty_state_percent": {"Bi 6p": 43, "Sn 5p": 18, "I 5p": 17, "the rest": 22}}, "structure": {"cell": {"a": 7.944, "c": 7.432}, "sites": [["K", "1a", 0, 0, 0], ["Bi", "1d", "1/3", "2/3", 0.5], ["Sn", "1f", "2/3", "1/3", 0.5], ["I", "6l", 0.0076, 0.368, 0.2535]], "relaxed_in": "r²SCAN+rVV10", "starting_structure": "a calculated one from the Alexandria database"}, "ground_state": {"method": "r²SCAN+rVV10", "program": "our DFT code", "energy_above_hull_meV_per_atom": 32, "magnetic_order": "none"}, "notes_on_the_results": {"notes": ["Part of Bi 6p lies far down, among the s bands, which pull its lower mark down to −10.2 eV, and can pull its centre too, which comes out at −3.95 eV, so neither is given as a value.", "Part of Sn 5p lies far down, among the s bands, which pull its lower mark down to −11.4 eV, and can pull its centre too, which comes out at −3.53 eV, so neither is given as a value.", "The highest energy at which K 3p holds most of the states is −13.34 eV, and the next band begins 0.20 eV above that."]}, "run_times": {"this_property": ["Our DFT code, r²SCAN+rVV10 single point with density of states (9 atoms, 4×4×4 k-mesh, 8×8×8 k-mesh for the density of states): 26 s on 16 vCPUs (AMD EPYC)."]}}